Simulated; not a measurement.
{"reaction": "[Ce(H₂O)₉]⁴⁺ + H₃SiO₄⁻ ⇌ [Ce(H₃SiO₄)(H₂O)₇]³⁺ + 2 H₂O", "what": "Binding of H₃SiO₄⁻, to give Ce(IV) with 1 × silicate, at a net charge of +3", "ligand": {"name": "silicate", "as_a_neutral_molecule": "H₄SiO₄", "SMILES_without_its_movable_protons,_and_with_its_donors_numbered": "[O-:1][Si]([O-:2])([O-:3])[O-:4]"}, "about": "An equilibrium in water at 25 °C and infinite dilution, of the sort that decides what wet etches, cleans and polishes dissolve and keep in solution. A complex here has one central atom, and is given in its lowest form found, with whatever number of bound waters that has. Ions and ligands are crossed to fill series, so many of these species would really precipitate, polymerise or react further, or form too slowly to be seen, and none of that is considered.", "series": ["Binding of H₃SiO₄⁻, to give M(IV) with 1 × silicate, at a net charge of +3", "Binding of L, with a charge of −1, to give Ce(IV) with 1 × L, at a net charge of +3", "Binding of H₃SiO₄⁻, to give Ce(IV) with n × silicate, at a net charge of +4 − n"], "method": {"solvent": "There are two models of the water, both inside a continuum. The fuller one gives each solute 12 explicit outer waters, beyond any that are bound to its centre. The other has no outer waters. The continuum has no hydrogen bonds, and hydrates small or highly charged ions too weakly, so without outer waters a reaction that neutralises charge is often too favourable by many powers of ten.", "structures": "The learned potential OrbMol-v2, with a cheap continuum and corrections from DFT, searched the number of bound waters, the donors, the protons' places, the shape and the conformation. The lowest forms were then relaxed in B3LYP-D4 by PySCF, in C-PCM water with SMD's radii, with def2-SVP on H to F, def2-TZVP on heavier atoms (less the main groups' f functions), and diffuse functions on N, chalcogens and halogens. They were ranked by their free energy in ωB97M-V, the main method, less 8 kJ/mol for each bound water, which is our estimate of its gain from outer waters. The lowest was given outer waters, as were any close second and any likely form with one or two more bound waters, which may last only among outer ones. The lowest of those was then taken, by that method and the potential's vibrations, or by DFT's own where those were in doubt. It's used in every method. The model with no outer waters uses the form from which that cluster was begun, which needn't be its own lowest. Except under its clusters, a species is described below as it is with no outer waters.", "outer_waters": "The learned potential searched about 250 arrangements of the outer waters on that form, and B3LYP-D4 relaxed the whole of the likeliest cluster in which the solute keeps its protons and ligands. Its vibrations are from one-sided differences of DFT's forces, less the potential's estimate of their anharmonic error. A solute X has the chemical potential of X(H₂O)₁₂, less that of (H₂O)₁₂ at a twelfth of the liquid's concentration. One minimum so stands for the liquid's many arrangements. Bound waters may come off as it relaxes, which leaves more than 12 outer ones, and those further ones are subtracted at water's own chemical potential. The solute's conformation isn't searched again among the waters, so it may keep an inner hydrogen bond that they would really open. A free ligand, or an ion with only water's ligands, usually has the mean of two or three independent searches. Any CCSD(T) value with outer waters is ωB97M-V's, plus what CCSD(T) changes in the reaction without them, in which each proton is for this counted as H₃O⁺ less H₂O. There is none if a species has another form among the waters.", "free_energies": "All methods share the terms for nuclear motion: a rigid rotor with B3LYP-D4's unscaled harmonic vibrations, from differences of its forces, with Grimme's free-rotor entropy for modes under about 100 cm⁻¹. Small imaginary wavenumbers, which waters' nearly free turns often give, count as real. The terms include the spin's multiplicity and the symmetry number, which for a complex and its clusters is that of its donors on the nearest ideal polyhedron, halved if it's chiral and its ligand isn't. A linear complex has the whole molecule's, if that is larger. Other forms, conformers and orbital degeneracy aren't counted. Solutes are at 1 mol/L, and water is the pure liquid.", "stand_ins": "So it searched again, with a closed-shell element standing in for the centre, for the outer waters of [Ce(H₂O)₉]⁴⁺, and for the forms and outer waters of [Ce(H₃SiO₄)(H₂O)₇]³⁺. DFT relaxed both results with the real element, and the second was taken if it was clearly lower or a new form.", "energies": "Final energies are single points by PySCF, in the def2-TZVPD basis with density fitting, in SMD's continuum of water at 25 °C, with SMD18's radii for Br and I and at least 2 Å for each metal. Elements past Kr have def2's scalar-relativistic core potentials, and there is no other relativity, no spin–orbit coupling and no counterpoise correction. The second continuum is C-PCM, with 1.2 times the van der Waals radii (1.32 Å for H, and at least 2.4 Å for metals) and no surface tensions. The values in a vacuum are on the same structures. There most ions with two or more negative charges don't bind their last electrons, which only the basis holds in. Ce has def2-TZVP, with no diffuse functions.", "water": "With outer waters, a water molecule's chemical potential is the step from (H₂O)₁₂ to (H₂O)₁₃, by the means of about 16 searches of each. Without them, it's that of one molecule in the continuum, at 55.34 mol/L.", "properties": "Charges, spins and Wiberg's bond orders are of ωB97M-V's orbitals in SMD, in intrinsic atomic orbitals that are built on the free atoms' Hartree–Fock orbitals. The frontier levels are that calculation's too, where the lowest empty one is often a diffuse state, and the dipole is about the centre of mass.", "tests": "Of 464 species that were searched again with twice the starts, 13 came out over 14 kJ/mol lower with outer waters, which is 2.5 powers of ten in a constant, and 13 as much higher. The largest fall was 25 kJ/mol. Of 925 searches of outer waters on ions that had several, 1 ended over 25 kJ/mol above their middle one, or the lower of two. Such a stray is left out, but wouldn't be noticed in a complex with a ligand, which nearly always has only one. In 189 reactions with no outer waters, ωB97M-V/def2-QZVPPD was 2.9 kJ/mol from the main method on average (4.2% of their free energies' mean size). In 189 reactions with no outer waters, ωB97M-V by Psi4 was 0.9 kJ/mol from the main method on average (1.3% of their free energies' mean size).", "runs": "The runs below include those on rival forms, whose warnings needn't apply to the forms that are used."}, "results": [{"model": "with 12 outer waters", "equation": "[Ce(H₂O)₉]⁴⁺ + H₃SiO₄⁻ ⇌ [Ce(H₃SiO₄)(H₂O)₇]³⁺ + 2 H₂O", "known_error": "Against 553 binding constants that were measured, or follow from measured constants, ωB97M-V's values with 12 outer waters were 2.5 powers of ten off on average (50% of their mean size), with a mean error of +1.8. The other methods' average misses were: PBE0-D3(BJ) 3.3, r²SCAN-D4 2.9, CCSD(T) 2.5 (on 131). Between like-charged cases that differ only in the ion or the ligand, the 2741 changes were off by 67% of their measured mean size, and 92% of the 1754 of a power of ten or more had the right sign. Within one oxidation state, the 2708 changes were off by 67% of their measured mean size, and 92% of the 1736 of a power of ten or more had the right sign. The check of ωB97M-V, whose marks were 2 powers of ten, 50% and 85%, was missed. For the 270 with a ligand that we class, like this one, as binding by one donor, the mean error was +0.3, with a standard deviation of 1.9. For the 3 with this case's charges, the mean error was +0.4. For the 5 with this ligand, the mean error was −0.6, with a standard deviation of 1.7. Too few have this ion to give an error for those.", "scatter": "Independent searches of one solute's outer waters scatter by about 6 kJ/mol, which here is a standard deviation of about 1.4 in the value.", "log₁₀ K of binding": {"ωB97M-V": 7.9, "PBE0-D3(BJ)": 10.5, "r²SCAN-D4": 7.5}, "agreement": "The 3 methods agree in sign, and span 3.0, or 38% of ωB97M-V's value. They share the structures and the model of the water, whose errors aren't in that spread."}, {"model": "with no outer waters", "equation": "[Ce(H₂O)₉]⁴⁺ + H₃SiO₄⁻ ⇌ [Ce(H₃SiO₄)(H₂O)₇]³⁺ + 2 H₂O", "known_error": "Against 553 binding constants that were measured, or follow from measured constants, ωB97M-V's values with no outer waters were 9.3 powers of ten off on average (185% of their mean size), with a mean error of +9.3. The other methods' average misses were: PBE0-D3(BJ) 10.0, r²SCAN-D4 10.1, LC-ωPBE-D3(BJ) 10.4, CCSD(T) 9.1 (on 188). Between like-charged cases that differ only in the ion or the ligand, the 2741 changes were off by 121% of their measured mean size, and 93% of the 1754 of a power of ten or more had the right sign. Within one oxidation state, the 2708 changes were off by 120% of their measured mean size, and 93% of the 1736 of a power of ten or more had the right sign. The check of ωB97M-V, whose marks were 2 powers of ten, 50% and 85%, was missed. For the 270 with a ligand that we class, like this one, as binding by one donor, the mean error was +6.9, with a standard deviation of 5.1. For the 3 with this case's charges, the mean error was +13.9. For the 5 with this ligand, the mean error was +8.7, with a standard deviation of 4.0. Too few have this ion to give an error for those.", "log₁₀ K of binding": {"ωB97M-V": 24.5, "PBE0-D3(BJ)": 26.8, "r²SCAN-D4": 24.7, "LC-ωPBE-D3(BJ)": 27.3}, "agreement": "The 4 methods agree in sign, and span 2.8, or 11% of ωB97M-V's value. They share the structures and the model of the water, whose errors aren't in that spread.", "in_another_continuum": {"ωB97M-V in C-PCM": 37.0}}], "free_energy's_parts_kJ_per_mol": {"ωB97M-V energy in a vacuum": -1723.7, "ωB97M-V SMD solvation": 1598.6, "B3LYP-D4 nuclear motion, with spin and symmetry": -14.7, "total with no outer waters": -139.8, "ωB97M-V change to the model with outer waters": 94.7, "total with 12 outer waters": -45.1}, "species": [{"species": "[Ce(H₂O)₉]⁴⁺", "spin": "singlet", "coordination_number": 9, "shape": "tricapped trigonal prismatic", "bonds_to_the_centre": [{"donor": "H₂O", "B3LYP-D4_lengths_Å": [2.429, 2.435, 2.435, 2.436, 2.44, 2.449, 2.452, 2.456, 2.459], "ωB97M-V_bond_orders": [0.47, 0.47, 0.47, 0.47, 0.46, 0.46, 0.44, 0.44, 0.44]}], "ωB97M-V_charges_e": {"Ce": 1.57, "H₂O, on average": 0.27}, "most_positive_proton": {"on": "O", "ωB97M-V_charge_e": 0.445, "B3LYP-D4_bond_length_Å": 0.973}, "ωB97M-V_levels_eV": {"highest filled": -12.824, "lowest empty": -3.709}, "ωB97M-V_dipole_D": 1.84, "ωB97M-V_SMD_solvation_energy_kJ_per_mol": -3161.9, "B3LYP-D4_zero_point_energy_kJ_per_mol": 577.0, "symmetry_number": 6, "searched": {"relaxations by the learned potential": 264, "constitutions ranked by DFT": 10, "forms that DFT began to relax": 6}, "other_forms": [{"form": "[Ce(H₂O)₈]⁴⁺", "spin": "singlet", "shape": "square antiprismatic", "donors": {"H₂O": 8}, "free_energy_above_it_with_no_outer_waters_kJ_per_mol": {"ωB97M-V": 5.7, "PBE0-D3(BJ)": -0.1, "r²SCAN-D4": 8.8, "LC-ωPBE-D3(BJ)": -2.1}}], "forms_compared_with_outer_waters": {"about": "Each is from its own search, and as DFT left it. Their free energies are by ωB97M-V and the learned potential's vibrations, and are unsure by about 10 kJ/mol. ", "forms": [{"form": "[Ce(H₂O)₉]⁴⁺", "spin": "singlet", "shape": "tricapped trigonal prismatic", "donors": {"H₂O": 9}, "free_energy_kJ_per_mol": 0}, {"form": "[Ce(H₂O)₈]⁴⁺", "spin": "singlet", "shape": "square antiprismatic", "donors": {"H₂O": 8}, "free_energy_kJ_per_mol": 7}]}, "its_clusters_with_outer_waters": [{"hydrogen_bonds_given_to_the_outer_waters": 18, "hydrogen_bonds_taken_from_them": 1, "ωB97M-V_charge_on_them_e": 1.22, "B3LYP-D4_bonds_to_the_centre_Å": {"H₂O": [2.387, 2.39, 2.406, 2.432, 2.459, 2.478, 2.481, 2.488, 2.496]}, "ωB97M-V_chemical_potential_less_that_with_no_outer_waters_kJ_per_mol": -79.1}, {"hydrogen_bonds_given_to_the_outer_waters": 18, "hydrogen_bonds_taken_from_them": 1, "ωB97M-V_charge_on_them_e": 1.19, "B3LYP-D4_bonds_to_the_centre_Å": {"H₂O": [2.365, 2.428, 2.446, 2.448, 2.453, 2.468, 2.47, 2.48, 2.505]}, "ωB97M-V_chemical_potential_less_that_with_no_outer_waters_kJ_per_mol": -78.7}]}, {"species": "H₃SiO₄⁻", "spin": "singlet", "the_ligands'_movable_protons_are_on": {"O": 3}, "most_positive_proton": {"on": "O", "ωB97M-V_charge_e": 0.409, "B3LYP-D4_bond_length_Å": 0.968}, "ωB97M-V_most_negative_donor's_charge_e": -1.24, "ωB97M-V_levels_eV": {"highest filled": -9.673, "lowest empty": 0.75}, "ωB97M-V_dipole_D": 2.56, "ωB97M-V_SMD_solvation_energy_kJ_per_mol": -328.1, "B3LYP-D4_zero_point_energy_kJ_per_mol": 118.1, "symmetry_number": 3, "searched": {"relaxations by the learned potential": 176, "constitutions ranked by DFT": 1, "forms that DFT began to relax": 5}, "its_clusters_with_outer_waters": [{"hydrogen_bonds_given_to_the_outer_waters": 3, "hydrogen_bonds_taken_from_them": 6, "ωB97M-V_charge_on_them_e": -0.26, "ωB97M-V_chemical_potential_less_that_with_no_outer_waters_kJ_per_mol": -28.3}, {"hydrogen_bonds_given_to_the_outer_waters": 3, "hydrogen_bonds_taken_from_them": 6, "ωB97M-V_charge_on_them_e": -0.26, "ωB97M-V_chemical_potential_less_that_with_no_outer_waters_kJ_per_mol": -24.0}, {"hydrogen_bonds_given_to_the_outer_waters": 3, "hydrogen_bonds_taken_from_them": 6, "ωB97M-V_charge_on_them_e": -0.25, "ωB97M-V_chemical_potential_less_that_with_no_outer_waters_kJ_per_mol": -29.5}]}, {"species": "[Ce(H₃SiO₄)(H₂O)₇]³⁺", "spin": "singlet", "coordination_number": 8, "shape": "square antiprismatic", "bonds_to_the_centre": [{"donor": "O of H₃SiO₄", "B3LYP-D4_lengths_Å": [2.079], "ωB97M-V_bond_orders": [1.24]}, {"donor": "H₂O", "B3LYP-D4_lengths_Å": [2.449, 2.462, 2.472, 2.475, 2.477, 2.479, 2.487], "ωB97M-V_bond_orders": [0.44, 0.42, 0.42, 0.41, 0.4, 0.4, 0.41]}], "ωB97M-V_charges_e": {"Ce": 1.53, "H₃SiO₄": -0.13, "H₂O, on average": 0.23}, "the_ligands'_movable_protons_are_on": {"O": 3}, "most_positive_proton": {"on": "O", "ωB97M-V_charge_e": 0.442, "B3LYP-D4_bond_length_Å": 0.972}, "ωB97M-V_levels_eV": {"highest filled": -11.948, "lowest empty": -2.755}, "ωB97M-V_dipole_D": 15.42, "ωB97M-V_SMD_solvation_energy_kJ_per_mol": -1829.8, "B3LYP-D4_zero_point_energy_kJ_per_mol": 570.4, "symmetry_number": 1, "searched": {"relaxations by the learned potential": 880, "constitutions ranked by DFT": 71, "forms that DFT began to relax": 21}, "other_forms": [{"form": "[Ce(H₃SiO₄)(H₂O)₈]³⁺", "spin": "singlet", "shape": "tricapped trigonal prismatic", "donors": {"O of H₃SiO₄": 1, "H₂O": 8}, "the_ligands'_movable_protons_are_on": {"O": 3}, "free_energy_above_it_with_no_outer_waters_kJ_per_mol": {"ωB97M-V": 6.5, "PBE0-D3(BJ)": 13.0, "r²SCAN-D4": 4.5, "LC-ωPBE-D3(BJ)": 14.2}}, {"form": "[Ce(H₃SiO₄)(H₂O)₆]³⁺", "spin": "singlet", "shape": "capped octahedral", "donors": {"O of H₃SiO₄": 1, "H₂O": 6}, "the_ligands'_movable_protons_are_on": {"O": 3}, "free_energy_above_it_with_no_outer_waters_kJ_per_mol": {"ωB97M-V": 13.8, "PBE0-D3(BJ)": 9.0, "r²SCAN-D4": 16.9, "LC-ωPBE-D3(BJ)": 7.9}}], "B3LYP-D4_harmonic_wavenumbers_cm⁻¹": "29 40 58 69 71 78 80 92 108 117 129 131 133 139 141 146 162 173 178 187 200 209 214 222 235 240 248 252 266 272 273 290 300 310 328 332 333 334 363 376 386 400 401 463 486 490 495 504 547 550 600 733 746 780 799 813 854 912 930 957 1553 1560 1561 1562 1562 1578 1598 3474 3484 3731 3732 3733 3734 3737 3783 3793 3800 3802 3806 3812 3814 3815 3816 3816", "B3LYP-D4_atoms_Å": "Ce 0.000 0.000 0.000; O -0.251 0.894 -1.860; Si -0.603 0.680 -3.436; O 0.619 -0.279 -3.967; O -0.752 2.053 -4.293; O -2.058 -0.072 -3.424; O 0.729 2.311 0.439; O -1.767 -1.411 -0.999; O 1.369 -1.334 -1.531; O -0.306 0.273 2.452; O 0.050 -2.237 1.058; O 2.312 -0.126 0.887; O -2.136 1.170 0.448; H -2.788 0.674 0.972; H -2.502 -0.346 -4.241; H 2.715 -1.010 0.870; H 1.237 2.483 1.249; H 0.400 -0.078 3.021; H -1.553 -2.352 -1.111; H 1.250 -1.174 -2.496; H 0.672 -2.334 1.799; H 0.674 -0.584 -4.886; H 0.034 2.574 -4.518; H -0.476 1.179 2.762; H -2.083 -1.094 -1.876; H 0.200 -3.004 0.479; H 2.439 0.210 1.790; H -2.601 1.444 -0.361; H 1.216 2.739 -0.285; H 1.441 -2.293 -1.399", "forms_compared_with_outer_waters": {"about": "Each is from its own search, and as DFT left it. Their free energies are by ωB97M-V and the learned potential's vibrations, and are unsure by about 10 kJ/mol. ", "forms": [{"form": "[Ce(H₃SiO₄)(H₂O)₇]³⁺", "spin": "singlet", "shape": "dodecahedral", "donors": {"O of H₃SiO₄": 1, "H₂O": 7}, "the_ligands'_movable_protons_are_on": {"O": 3}, "free_energy_kJ_per_mol": 0}, {"form": "[Ce(H₃SiO₄)(H₂O)₈]³⁺", "spin": "singlet", "shape": "tricapped trigonal prismatic", "donors": {"O of H₃SiO₄": 1, "H₂O": 8}, "the_ligands'_movable_protons_are_on": {"O": 3}, "free_energy_kJ_per_mol": 13}]}, "its_clusters_with_outer_waters": [{"hydrogen_bonds_given_to_the_outer_waters": 13, "hydrogen_bonds_taken_from_them": 3, "ωB97M-V_charge_on_them_e": 0.8, "B3LYP-D4_bonds_to_the_centre_Å": {"O of H₃SiO₄": [2.096], "H₂O": [2.375, 2.46, 2.47, 2.473, 2.482, 2.493, 2.532]}, "ωB97M-V_chemical_potential_less_that_with_no_outer_waters_kJ_per_mol": -29.5}], "the_first_cluster's_B3LYP-D4_atoms_Å": "Ce 0.000 0.000 0.000; O -0.462 0.458 -1.992; Si -1.422 0.175 -3.274; O -1.273 -1.406 -3.710; O -0.910 1.160 -4.466; O -2.983 0.491 -2.866; O 0.519 2.405 -0.035; O -1.774 -1.716 0.092; O 0.773 -1.844 -1.471; O -0.417 0.674 2.364; O 0.907 -1.773 1.565; O 2.354 0.296 -0.092; O -2.169 1.186 -0.015; H -2.725 1.157 0.801; H -3.490 -0.312 -2.609; H 2.896 -0.538 -0.178; H -0.112 3.021 0.432; H -0.152 0.117 3.139; H -1.465 -2.655 0.158; H 0.218 -1.997 -2.256; H 1.629 -1.459 2.170; H -1.983 -1.985 -3.361; H -1.361 1.139 -5.323; H -1.375 0.885 2.517; H -2.377 -1.613 0.875; H 1.264 -2.562 1.101; H 2.711 0.793 0.707; H -2.738 1.050 -0.795; H 1.403 2.669 0.265; H 1.030 -2.721 -1.098; O -3.231 -1.723 2.392; H -4.028 -2.275 2.391; H -2.525 -2.257 2.831; O 2.659 -0.861 3.408; H 1.932 -0.769 4.066; H 3.312 -1.459 3.803; O 0.274 -0.558 4.691; H -0.214 -1.374 4.889; H 0.110 0.031 5.445; O 0.971 2.975 3.107; H 0.994 3.058 4.073; H 0.460 2.152 2.926; O -0.914 4.142 1.421; H -1.794 3.822 1.675; H -0.335 3.928 2.187; O -1.008 -3.134 3.089; H -0.281 -2.600 2.692; H -0.659 -3.504 3.913; O -1.137 -4.325 0.628; H -1.192 -4.154 1.597; H -1.780 -5.023 0.430; O -3.480 -2.099 -2.121; H -3.019 -2.068 -1.255; H -4.222 -2.713 -2.019; O 3.809 -1.945 -0.342; H 4.495 -2.024 0.339; H 3.211 -2.694 -0.181; O 1.444 -3.998 0.003; H 0.540 -4.350 0.198; H 2.031 -4.760 -0.112; O -3.094 0.956 2.484; H -3.314 -0.001 2.601; H -3.677 1.468 3.063; O 3.207 1.515 2.107; H 3.112 0.717 2.675; H 2.514 2.128 2.438"}], "run_times": ["a search by a learned potential (OrbMol-v2, with a cheap continuum), with single points by B3LYP-D4 in C-PCM water in PySCF, 3 runs (3 to 31 atoms): 18 to 509 s each on 8 vCPUs (AMD EPYC).", "relaxation of the likeliest forms by B3LYP-D4 in C-PCM water, in PySCF, 5 runs (31 to 36 atoms): 273 to 2,993 s each on 16 vCPUs (AMD EPYC, Intel Xeon).", "a search by a learned potential (OrbMol-v2, with a cheap continuum), with single points and forces by B3LYP-D4 in C-PCM water in PySCF (31 atoms): 611 s on 8 vCPUs (AMD EPYC).", "relaxation of the likeliest forms by B3LYP-D4 in C-PCM water, in PySCF, 2 runs (3 to 8 atoms): 17 to 177 s each on 4 vCPUs (AMD EPYC).", "vibrations by B3LYP-D4 in C-PCM water, in PySCF, 2 runs (3 to 8 atoms): 5 to 91 s each on 4 vCPUs (AMD EPYC).", "def2-TZVPD single points in PySCF, in four functionals in SMD water, and in ωB97M-V also in C-PCM and a vacuum, 5 runs (3 to 25 atoms): 11 to 1,342 s each on 4 vCPUs (AMD EPYC).", "def2-TZVPD single points in PySCF, in four functionals in SMD water, and in ωB97M-V also in C-PCM and a vacuum, 9 runs (27 to 33 atoms): 669 to 2,031 s each on 8 vCPUs (AMD EPYC).", "vibrations by B3LYP-D4 in C-PCM water, in PySCF, 3 runs (25 to 28 atoms): 1,240 to 1,760 s each on 16 vCPUs (AMD EPYC, Intel Xeon).", "a search of outer waters by a learned potential (OrbMol-v2, with a cheap continuum), 9 runs (44 to 69 atoms): 609 to 1,985 s each on 32 vCPUs (AMD EPYC, Intel Xeon).", "relaxation with outer waters by B3LYP-D4 in C-PCM water, in PySCF, 11 runs (61 to 69 atoms): 1,048 to 5,681 s each on 32 vCPUs (AMD EPYC, Intel Xeon).", "a search of outer waters by a learned potential (OrbMol-v2, with a cheap continuum), with a closed-shell stand-in for the centre, 6 runs (61 to 69 atoms): 1,114 to 2,724 s each on 32 vCPUs (AMD EPYC, Intel Xeon).", "relaxation with outer waters in PySCF, with no result as it ran out of memory: 476 s on 16 vCPUs (AMD EPYC).", "relaxation with outer waters by B3LYP-D4 in C-PCM water, in PySCF (64 atoms): 1,196 s on 60 vCPUs (AMD EPYC).", "def2-TZVPD single points in PySCF, in three functionals in SMD water, 5 runs (61 to 66 atoms): 1,288 to 2,662 s each on 32 vCPUs (AMD EPYC, Intel Xeon).", "vibrations with outer waters by B3LYP-D4 in C-PCM water, in PySCF, 16 runs (44 to 66 atoms): 1,371 to 4,378 s each on 32 vCPUs (AMD EPYC, Intel Xeon).", "relaxation with outer waters by B3LYP-D4 in C-PCM water, in PySCF, 3 runs (44 atoms): 348 to 768 s each on 16 vCPUs (AMD EPYC, Intel Xeon).", "def2-TZVPD single points in PySCF, in three functionals in SMD water, 3 runs (44 atoms): 546 to 598 s each on 16 vCPUs (AMD EPYC, Intel Xeon).", "a search by a learned potential (OrbMol-v2, with a cheap continuum), with single points by B3LYP-D4 in C-PCM water in PySCF (36 atoms): 1,112 s on 16 vCPUs (AMD EPYC).", "a search by a learned potential (OrbMol-v2, with a cheap continuum), with single points and forces by B3LYP-D4 in C-PCM water in PySCF, 2 runs (36 atoms): 931 to 1,061 s each on 16 vCPUs (Intel Xeon).", "a search by a learned potential (OrbMol-v2, with a cheap continuum and a closed-shell stand-in for the centre), with single points and forces by B3LYP-D4 in C-PCM water in PySCF (33 atoms): 1,455 s on 16 vCPUs (AMD EPYC).", "def2-TZVPD single points in PySCF, in four functionals in SMD water, and in ωB97M-V also in C-PCM and a vacuum (36 atoms): 1,078 s on 16 vCPUs (AMD EPYC).", "vibrations by B3LYP-D4 in C-PCM water, in PySCF, 2 runs (30 to 33 atoms): 1,354 to 1,944 s each on 32 vCPUs (AMD EPYC).", "def2-TZVPD single points in PySCF, in three functionals in SMD water (69 atoms): 1,671 s on 60 vCPUs (Intel Xeon)."]}